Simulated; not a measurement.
{"formula": "Hf2NbSe6", "space_group": "C2/m", "property": "band gap", "method": {"name": "HSE06, without phonons or spin–orbit coupling", "program": "dft", "known_error": "In our tests HSE06 left no gap in two magnets that are measured to have one of about 1 eV or more."}, "notes": ["The calculation keeps the crystal's symmetry, so it could miss a gap that needs orbitals or charges to order, or atoms to pair.", "Spin–orbit coupling, which is left out, can open a gap in a partly filled 4d or 5d shell.", "An atomic sphere holds only a third to three quarters of a 4d or 5d ion's spin."], "caution": "The crystal's structure or ground state is in some doubt; see the notes after the results.", "structure": {"cell": {"a": 16.506, "b": 3.657, "c": 7.672, "beta": 106.51}, "sites": [["Hf", "4i", 0.3352, 0, 0.6693], ["Nb", "2a", 0, 0, 0], ["Se", "4i", 0.1648, 0, 0.0788], ["Se", "4i", 0.1661, 0, 0.5821], ["Se", "4i", 0.5025, 0, 0.7558]], "relaxed_in": "r²SCAN+rVV10", "starting_structure": "a calculated one from the Alexandria database"}, "values": {"band_gap_eV": 0.0, "sizes_of_the_largest_moments_within_atomic_spheres_μB": {"Nb": 0.41}}, "ground_state": {"method": "r²SCAN+rVV10", "program": "dft", "energy_above_hull_meV_per_atom": 59, "band_gap_eV": 0.0, "band_gap_with_spin_orbit_eV": 0.0, "magnetic_order": "antiferromagnetic", "kind_of_order_is_decided_in_this_method": false}, "notes_on_the_results": {"notes": ["The remaining notes are on the crystal's structure and ground state.", "The magnetic order is undecided, since the lowest states are too close to rank with confidence. DFT often gives a metal weak moments that the real one lacks, so this one's may not be real."]}, "run_times": {"this_property": ["HSE06 single point with band energies, 2 runs (18 atoms, 40 k-points, bands at 12 k-points, spin-polarised): 96 s to 2.8 min each on 32 vCPUs.", "PBEsol+U single point, 5 runs (18 atoms, 12 k-points, spin-polarised): 28 to 51 s each on 4 vCPUs (Intel Xeon), summing to 3.2 min.", "PBEsol+U search for the lowest filling of the orbitals (18 atoms, 12 k-points, spin-polarised, light settings): 23 min on 4 vCPUs (Intel Xeon).", "PBEsol+U single point (18 atoms, 12 k-points, spin-polarised): 54 s on 4 vCPUs (Intel Xeon).", "Together these used 4.2 vCPU-hours."]}}